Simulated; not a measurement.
{"formula": "SnVO(PO4)", "space_group": "P-1", "property": "Bader charges", "method": {"name": "r²SCAN+U (U = 1 eV on V), with Bader's analysis of the density", "program": "our DFT code", "known_error": "In our tests on over 100 crystals, our DFT code's and VASP's mean charges of an element differed by 0.01 e in the median, and by about 0.3 e at most, in perchlorates, where our DFT code's match a calculation with all the electrons."}, "notes": ["Sites are numbered by element in the order of the structure's list, and are given only where an element's atoms differ by 0.05 e or more.", "A Bader charge is not an oxidation state: in a salt it's usually smaller, and in an alloy it also counts how the atoms share the space.", "Our own script averages the atoms' charges, and gives any maximum of the density on a bond between two like atoms of a non-metal or metalloid to those atoms.", "The values leave out spin–orbit coupling.", "The remaining notes are on the crystal's structure and ground state.", "In our tests on oxides, the gap in r²SCAN with a U missed measured ones by 0.5 eV on average, and was about as often too wide as too narrow.", "r²SCAN+U can choose the wrong magnetic order, or give one to a crystal that really has none."], "caution": "The crystal's structure or ground state is in some doubt; see the notes after the results.", "values": {"mean_charges_e": {"Sn": 1.48, "V": 2.02, "P": 3.88, "O": -1.48}, "charges_of_unlike_sites_e": {"O1": -1.53, "O2": -1.53, "O3": -1.29, "O4": -1.53, "O5": -1.51}, "mean_basin_volumes_Å3": {"Sn": 20.6, "V": 8.2, "P": 2.8, "O": 13.9}}, "structure": {"cell": {"a": 5.269, "b": 6.575, "c": 6.868, "alpha": 112.88, "beta": 107.64, "gamma": 95.55}, "sites": [["Sn", "2i", 0.099, 0.2779, 0.0305], ["V", "2i", 0.3414, 0.8649, 0.741], ["P", "2i", 0.3249, 0.3074, 0.6037], ["O", "2i", 0.0695, 0.2632, 0.3957], ["O", "2i", 0.2635, 0.1661, 0.7259], ["O", "2i", 0.2774, 1.0031, 0.0377], ["O", "2i", 0.4079, 0.5639, 0.771], ["O", "2i", 0.4353, 0.7575, 0.4695]], "relaxed_in": "r²SCAN+U (U = 1 eV on V)", "starting_structure": "a calculated one from the Materials Project"}, "ground_state": {"method": "r²SCAN+U", "program": "our DFT code", "energy_above_hull_meV_per_atom": 0, "magnetic_order": "antiferromagnetic", "kind_of_order_is_decided_in_this_method": false}, "notes_on_the_results": {"notes": ["The remaining notes are on the crystal's structure and ground state.", "The magnetic order is undecided, since the lowest states are too close to rank with confidence.", "The gap depends on the order: in r²SCAN+U and on the same k-points, another state, with a net moment of 2.0 μB per formula unit, has a gap that is 0.32 eV narrower."]}, "run_times": {"this_property": ["Our DFT code, r²SCAN+U single point with Bader charges (16 atoms, 210 k-points, spin-polarised): 76 s on 16 vCPUs (AMD EPYC)."]}}